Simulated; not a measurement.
{"formula": "K3TlF4", "space_group": "Amm2", "property": "refractive index and optical absorption", "method": {"name": "r²SCAN by independent particles, moved to HSE06's gap, without excitons, local fields, phonons or spin–orbit coupling", "program": "dft", "known_error": "In our tests on 54 crystals with direct gaps over 1.2 eV, it missed the refractive index measured below the gap by 3% on average, while Abbe numbers were about a quarter too high, and absorption near the edge was often only half the measured."}, "notes": ["The onsets share the error of HSE06's gap. In our tests on ten halides of Tl or Pb, HSE06 without spin–orbit coupling missed the measured gap by 0.3 eV on average, either way.", "In our tests on five halides of Tl or Pb, HSE06's gap with the coupling was 0.4 to 1.0 eV narrower than the measured one.", "Coordinates of k are in the reciprocal axes of the conventional cell.", "The remaining notes are on the crystal's structure and ground state.", "Without spin–orbit coupling, the gap in r²SCAN of a halide of Tl or Pb is typically about 10% too narrow.", "With spin–orbit coupling a gap in r²SCAN is usually too narrow, so it needn't be nearer the real one than the gap without."], "caution": "Some of these results are doubtful; see the notes after them.", "values": {"refractive_index_at_long_wavelengths": 1.6, "electronic_permittivity": 2.55, "refractive_index_at_589_nm": 1.62, "refractive_index_at_589_nm_by_polarisation": {"along a": 1.63, "along b": 1.62, "along c": 1.62}, "birefringence_at_long_wavelengths": 0.002, "birefringence_at_589_nm": 0.002, "abbe_number": 30, "onset_of_direct_absorption_at_1_per_μm_eV": 5.21, "onset_above_band_gap_eV": 0.53, "onset_of_direct_absorption_at_10_per_μm_eV": 5.36, "direct_absorption_at_589_nm_per_μm": 0, "efficiency_of_an_ideal_solar_cell_0.5_μm_thick_by_direct_absorption_percent": 0.0}, "structure": {"cell": {"a": 5.379, "b": 7.663, "c": 7.616}, "sites": [["K", "2a", 0, 0, 0], ["K", "4e", 0.5, 0.2477, 0.247], ["Tl", "2a", 0, 0, 0.5114], ["F", "2b", 0.5, 0, 0.4943], ["F", "2b", 0.5, 0, 0.9939], ["F", "4d", 0, 0.228, 0.2675]], "relaxed_in": "r²SCAN", "starting_structure": "a calculated one from the Open Quantum Materials Database"}, "ground_state": {"method": "r²SCAN", "program": "dft", "energy_above_hull_meV_per_atom": 17, "magnetic_order": "none"}, "notes_on_the_results": {"notes": ["Every transition is moved up by 0.68 eV, which makes the least direct gap 5.21 eV, as in HSE06. The band gap in HSE06 is 4.68 eV, and without phonons nothing is absorbed between the two.", "The transition across r²SCAN's least direct gap, at the zone-boundary point k = (0.5, 1, 0), is allowed: its Kane energy 2|p|²/m is 5.23 eV, as a mean over polarisations (7.9 along a, 7.8 along b and 0.00 along c). That is summed over the 2 transitions within about 0.03 eV of the lowest. Another strong transition lies only 0.14 eV higher, and isn't counted.", "The polarisations' onsets lie close together: their spread, from where one reaches 1 per μm to where all do, is 0.08 eV.", "Up to 12 eV, the mean ε₂, smoothed by 0.1 eV, has peaks of 4.1 at 5.9 eV, 2.4 at 8.1 eV and 2.2 at 11.1 eV.", "Spin–orbit coupling, which is left out, narrows the least direct gap by 0.90 eV, and may move the onsets by as much.", "The remaining notes are on the crystal's structure and ground state.", "The crystal's relaxation began in space group Pm with 8 atoms in the primitive cell, and ended within 0.03 Å of the higher symmetry of space group Amm2."]}, "run_times": {"this_property": ["HSE06 single point with band energies (8 atoms, 36 k-points, bands at 6 k-points): 11 s on 16 vCPUs (Intel Xeon).", "r²SCAN single point with independent-particle optics (8 atoms, 108 k-points, 65 bands, k·p interpolation between the k-points): 56 s on 4 vCPUs (Intel Xeon).", "r²SCAN single point with independent-particle optics (8 atoms, 108 k-points, 1 k-point for the optics, 19 empty bands): 29 s on 4 vCPUs (Intel Xeon).", "Together these used 8.6 vCPU-minutes."]}}